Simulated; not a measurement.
{"formula": "Rb2Bi2USe6", "space_group": "C2/m", "property": "band gap", "method": {"name": "HSE06, without phonons or spin–orbit coupling", "program": "dft", "known_error": "We have no test on such magnets, and in our tests on four magnetic dioxides of actinides HSE06 missed the measured gap by 0.3 eV on average."}, "notes": ["Whether the gap is direct is judged in the zone of the magnetic cell, which is twice as large as the crystal's primitive cell and folds its bands.", "Spin–orbit coupling, which is left out, may narrow this gap.", "In our tests on 266 insulators with bismuth, it took 0.45 eV off the gap in the median, and up to 1.7.", "HSE06 with spin–orbit coupling isn't set up here for magnets.", "The remaining notes are on the crystal's structure and ground state.", "A partly filled 5f shell has several states in r²SCAN, and a calculation can end in one that is up to 0.1 eV per atom above the lowest, with another gap and another ranking of the magnetic orders.", "The ground state's moments on uranium are the spins alone, without the orbital moments that spin–orbit coupling brings. The real moments on uranium, and their order, may be quite different, or they may vanish.", "r²SCAN puts the filled 5f levels of uranium too high and the empty ones too low, so the real gap may be much wider than r²SCAN's.", "The ground state's band edges weren't searched for again with spin–orbit coupling, so its gap with that may be too wide. The ground state's two gaps alone don't show whether spin–orbit coupling has inverted the bands.", "r²SCAN+rVV10 can choose the wrong magnetic order, or give one to a crystal that really has none."], "structure": {"cell": {"a": 7.323, "b": 12.612, "c": 8.44, "beta": 107.31}, "sites": [["Rb", "4g", 0, 0.1699, 0], ["Bi", "4h", 0, 0.3308, 0.5], ["U", "2c", 0, 0, 0.5], ["Se", "4i", 0.2547, 0, 0.3032], ["Se", "8j", 0.2331, 0.1616, 0.7004]], "relaxed_in": "r²SCAN+rVV10", "starting_structure": "a calculated one from the Alexandria database"}, "values": {"band_gap_eV": 2.45, "gap_type": "direct", "least_direct_gap_eV": 2.45, "band_gap_with_spin_orbit_eV": null}, "ground_state": {"method": "r²SCAN+rVV10", "program": "dft", "energy_above_hull_meV_per_atom": 0, "band_gap_eV": 1.02, "band_gap_with_spin_orbit_eV": 0.64, "magnetic_order": "antiferromagnetic"}, "notes_on_the_results": {"notes": ["The remaining notes are on the crystal's structure and ground state.", "The spins lie 7.3 Å or more apart and hardly couple, so they would be paramagnetic at all but the lowest temperatures."]}, "run_times": {"this_property": ["HSE06 single point with band energies, 2 runs (22 atoms, 12 k-points, bands at 8 k-points, spin-polarised): 28 to 44 min each on 32 vCPUs (Intel Xeon).", "PBEsol+U single point, 2 runs (22 atoms, 4 k-points, spin-polarised): 93 s to 2.7 min each on 4 vCPUs (Intel Xeon).", "PBEsol+U search for the lowest filling of the orbitals (22 atoms, 4 k-points, spin-polarised, light settings): 15 min on 4 vCPUs (Intel Xeon).", "Together these used 40 vCPU-hours."]}}